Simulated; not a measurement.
{"formula": "PrMoO4Br", "space_group": "P-1", "property": "band gap under pressure", "method": {"name": "r²SCAN, from cells of slightly less and more volume with the shape and atoms relaxed, at 0 K", "program": "our DFT code", "known_error": "In our tests of r²SCAN on nine mostly stiff crystals without moments, the gap's dE/d ln V was on average 1.0 eV from the measured one and its dE/dP 7 meV per GPa, though a soft crystal's error per GPa can be many times that; none of those tests used our PAW files with 4f in the core."}, "notes": ["The remaining notes are on the crystal's structure and ground state.", "The crystal lies 9 meV per atom above another structure of this formula, one built by analogy with a form of LaMoO₄Br, in space group Pc.", "A real form can lie above another if it is made at high pressure or temperature. DFT can also misrank two forms, as r²SCAN puts rutile above anatase, and hcp Co above bcc.", "Pr is calculated as trivalent, with its 4f electrons held in the core, so their moment and levels are left out. Its PAW file is pslibrary's, regenerated with an added f projector that was set by agreement with VASP.", "Pr's filled 4f level can really lie above the anions' bands, and narrow the gap greatly.", "The gap in r²SCAN is usually too narrow, unless a real 4f level lies inside it."], "caution": "Some of these results are doubtful; see the notes after them.", "values": {"gap_slope_with_pressure_meV_per_GPa": null, "gap_slope_with_log_volume_eV": null, "least_direct_gap_slope_with_log_volume_eV": null, "hydrostatic_bulk_modulus_GPa": null}, "structure": {"cell": {"a": 7.013, "b": 7.493, "c": 11.352, "alpha": 106.46, "beta": 106.72, "gamma": 92.34}, "sites": [["Pr", "2i", 0.1039, 0.3581, 0.2318], ["Pr", "2i", 0.1443, 0.1261, 0.7309], ["Mo", "2i", 0.2334, 0.82, 0.1341], ["Mo", "2i", 0.2742, 0.59, 0.6313], ["O", "2i", 0.1079, 0.0199, 0.1784], ["O", "2i", 0.1246, 0.6645, 0.1991], ["O", "2i", 0.1641, 0.7924, 0.6962], ["O", "2i", 0.1764, 0.7336, 0.9663], ["O", "2i", 0.1825, 0.5104, 0.4622], ["O", "2i", 0.1888, 0.4313, 0.7019], ["O", "2i", 0.4647, 0.3684, 0.3218], ["O", "2i", 0.4932, 0.8699, 0.2065], ["Br", "2i", 0.2451, 0.0373, 0.4818], ["Br", "2i", 0.3068, 0.2899, 0.0197]], "relaxed_in": "r²SCAN", "starting_structure": "a calculated one from the Materials Project"}, "ground_state": {"method": "r²SCAN", "program": "our DFT code", "energy_above_hull_meV_per_atom": 9, "band_gap_eV": 2.42, "magnetic_order_without_4f_moments": "none"}, "notes_on_the_results": {"notes": ["Under pressure the structure rearranges, with atoms moving by up to 0.14 Å, so the numbers that follow may be far off, and don't count as results. With 2% less and more volume (steps of 0.02 in ln V), and the shape and atoms relaxed, the pressure changes by +0.99 and −0.95 GPa, which is a bulk modulus of 48.3 GPa. Each 1% of volume changes a by 0.29%, b by 0.28% and c by 0.71%, and the angles too. The r²SCAN gap changes by +106 meV when squeezed and by −114 meV when stretched, so dE/d ln V is −5.50 eV and dE/dP is 113.8 meV per GPa. The least direct gap changes by +88 meV when squeezed and by −94 meV when stretched, so its dE/d ln V is −4.54 eV and its dE/dP is 93.9 meV per GPa."]}, "run_times": {"this_property": ["Our DFT code, r²SCAN relaxation in a fixed cell, 11 runs (28 atoms, 96 k-points): from 51 s (3 steps) to 2.2 min (7 steps) on 16 vCPUs, summing to 15 min.", "Our DFT code, r²SCAN single point with band energies, 3 runs (28 atoms, bands at 54 k-points): from 17 s (20 k-points) to 18 s (24 k-points) on 16 vCPUs (AMD EPYC), summing to 53 s.", "Together these used 4.2 vCPU-hours."]}}